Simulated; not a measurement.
{"formula": "C15H8OCl4", "space_group": "P1", "property": "effective masses", "method": {"name": "r²SCAN+rVV10 without spin–orbit coupling or phonons, as the bare bands' conductivity masses, averaged over each edge's carriers at 300 K", "program": "The DFT code and BoltzTraP2 26.3.1"}, "notes": ["A carrier's mass is the harmonic mean over directions.", "The distance to the next band is the least at one k-point, among the states within 0.1 eV of the edge.", "A density-of-states mass gives the effective density of states at 300 K, and can lie under the conductivity mass where a band isn't parabolic.", "Values are capped at 50 mₑ. A heavier mass is only rough, and the interpolation's noise can make it far too light.", "Coordinates of k are in the reciprocal axes of the conventional cell.", "The remaining notes are on the crystal's structure and ground state.", "In a crystal of molecules, the gap in r²SCAN+rVV10 was typically 35 to 45% narrower than by G₀W₀ in our tests."], "values": {"electron_mass_mₑ": 5.5, "electron_masses_by_direction_mₑ": {"at 11° from b": 3.4, "at 17° from [111]": 7.3, "at 24° from a": 9.0}, "electron_density_of_states_mass_mₑ": 4.0, "effective_density_of_conduction_states_at_300_K_per_cm3": 2e+20, "conduction_bottom_at": "zone-boundary point k = (0.5, 0, −0.5)", "distance_to_the_next_conduction_band_eV": 1.15, "hole_mass_mₑ": 7.3, "hole_masses_by_direction_mₑ": {"at 11° from [1−10]": 4.2, "at 21° from [110]": 6.2, "at 3° from the normal to the ab plane": "over 50"}, "hole_density_of_states_mass_mₑ": 5.7, "effective_density_of_valence_states_at_300_K_per_cm3": 3.4e+20, "valence_top_at": "Γ", "distance_to_the_next_valence_band_eV": 0.43}, "structure": {"cell": {"a": 3.724, "b": 6.7, "c": 13.606, "alpha": 98.74, "beta": 97.06, "gamma": 92.32}, "sites": [["C", "1a", 0, 0, 0], ["C", "1a", 0.0126, 0.8698, 0.4639], ["C", "1a", 0.0906, 0.864, 0.2619], ["C", "1a", 0.1249, 0.8446, 0.1519], ["C", "1a", 0.1561, 0.0432, 0.4336], ["C", "1a", 0.1936, 0.0377, 0.332], ["C", "1a", 0.6126, 0.4728, 0.9249], ["C", "1a", 0.6407, 0.4365, 0.8228], ["C", "1a", 0.7251, 0.3296, 0.9831], ["C", "1a", 0.7833, 0.2618, 0.7784], ["C", "1a", 0.8694, 0.1507, 0.9411], ["C", "1a", 0.8978, 0.1207, 0.838], ["C", "1a", 0.9134, 0.6951, 0.3951], ["C", "1a", 0.9544, 0.6934, 0.2955], ["C", "1a", 0.9788, 0.0018, 0.0984], ["H", "1a", 0.1306, 0.8749, 0.9608], ["H", "1a", 0.4992, 0.6085, 0.9588], ["H", "1a", 0.7002, 0.3598, 0.0624], ["H", "1a", 0.8066, 0.2385, 0.6991], ["H", "1a", 0.8042, 0.5631, 0.4209], ["H", "1a", 0.8461, 0.1205, 0.1409], ["H", "1a", 0.8774, 0.559, 0.2407], ["H", "1a", 1.0153, 0.9848, 0.8052], ["O", "1a", 0.2604, 0.6939, 0.1123], ["Cl", "1a", 0.2841, 0.2574, 0.5193], ["Cl", "1a", 0.3841, 0.2496, 0.2952], ["Cl", "1a", 0.4874, 0.6121, 0.7485], ["Cl", "1a", 0.9527, 0.8667, 0.587]], "relaxed_in": "r²SCAN+rVV10", "starting_structure": "a measured one from the Crystallography Open Database"}, "ground_state": {"method": "r²SCAN+rVV10", "program": "dft", "energy_above_hull_meV_per_atom": 252, "magnetic_order": "none"}, "notes_on_the_results": {"notes": ["Holes, whose edge lies at Γ: 4.25 mₑ at 11° from [1−10], 6.17 at 21° from [110] and 72 at 3° from the normal to the ab plane, with a harmonic mean of 7.29. Their density-of-states mass, with all bands and valleys, is 5.71 mₑ. At the edge's own wavevector, the next band lies 0.52 eV lower. Among the states within 0.1 eV of the edge, that vertical distance falls to about 0.43 eV.", "The remaining notes are on the crystal's structure and ground state.", "Its volume ends 7% smaller than in the measured structure from which it began. The calculation leaves out thermal and zero-point expansion."], "on_the_method": {"known_error": "We have no test on crystals of molecules or on bands as narrow as its electrons' and holes', whose masses depend strongly on the functional, and whose real carriers often hop as small polarons."}}, "run_times": {"this_property": ["r²SCAN+rVV10 single point with band energies, 4 runs (28 atoms, 36 k-points): from 17 s (bands at 91 k-points) to 38 s (bands at 320 k-points) on 16 vCPUs (AMD EPYC), summing to 1.9 min.", "BoltzTraP2, band interpolation and Boltzmann transport (28 atoms, 2 bands, 349 irreducible k-points): 3 s on 4 vCPUs (AMD EPYC).", "Together these used 31 vCPU-minutes."]}}